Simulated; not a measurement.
{"formula": "Cs3MnCl7", "space_group": "P4/mbm", "property": "magnetocrystalline anisotropy and orbital moments", "method": {"name": "r²SCAN with spin–orbit coupling, by second variation with a local stand-in for r²SCAN's exchange–correlation kernel in the spins' response", "program": "dft", "known_error": "On insulators with first-row d³ or high-spin d⁵ ions in our tests, it missed the measured anisotropy by up to 0.35 meV per magnetic atom."}, "notes": ["These values belong to the calculated collinear order, which may well not be the real one, and another order would have others.", "The finest k-mesh has 288 points, with 355 empty bands and a smearing of 0.05 eV.", "The anisotropy is for 0 K, and includes the dipolar energy.", "The remaining notes are on the crystal's structure and ground state.", "In our tests on five chlorides and bromides, the gap in r²SCAN with a U was up to 1.5 eV too narrow.", "r²SCAN+U+rVV10 can choose the wrong magnetic order, or give one to a crystal that really has none."], "caution": "Some of these results are doubtful; see the notes after them.", "structure": {"cell": {"a": 9.756, "c": 7.131}, "sites": [["Cs", "2a", 0, 0, 0], ["Cs", "4h", 0.1792, 0.6792, 0.5], ["Mn", "2d", 0, 0.5, 0], ["Cl", "2b", 0, 0, 0.5], ["Cl", "4g", 0.1655, 0.6655, 0], ["Cl", "8k", 0.3829, 0.8829, 0.2272]], "relaxed_in": "r²SCAN+U+rVV10 (U = 1.7 eV on Mn)", "starting_structure": "a calculated one from the Alexandria database"}, "values": {"anisotropy_constant_MJ_per_m3": -0.0057, "anisotropy_energy_meV_per_magnetic_atom": -0.012, "easy_plane_at_right_angles_to": "c", "direction_is_clear_of_the_known_error": false, "spin_magnetisation_T": 0.1}, "ground_state": {"method": "r²SCAN+U+rVV10", "program": "dft", "energy_above_hull_meV_per_atom": 30, "magnetic_order": "ferromagnetic", "kind_of_order_is_decided_in_this_method": false}, "notes_on_the_results": {"notes": ["Spin–orbit coupling is added to the collinear state by second variation. In r²SCAN the spin moments within atomic spheres are Mn 2.92 μB. This calculation leaves out the U, so its moments and gap differ from the ground state's. Without spin–orbit coupling, and on a rough k-mesh, the gap is about 1.2 eV.", "The spins come out lying in the plane at right angles to c. Along c they cost 0.0121 meV per magnetic atom more, so K = −0.0057 MJ/m³. K is less than semilocal functionals usually miss by in an insulator, so which direction is easier isn't settled.", "In meV per magnetic atom, the energy along a less that along c is made of −0.0116 from spin–orbit coupling in second variation and −0.0006 from the dipolar fields of every atom's moment, an anion's too (without a sample's shape). Half the change in each element's spin–orbit energy is Cs −0.0048, Mn −0.0081, Cl +0.0013. That splits what two elements cause together equally between them, and would add up to the first part if second order were exact.", "Orbital moments within atomic spheres are all under 0.002 μB.", "The anisotropy field 2|K|/M would be 0.140 T, but no field, magnetic hardness or energy product is given as a value, since K's sign isn't settled.", "The remaining notes are on the crystal's structure and ground state.", "The magnetic order is undecided, since the lowest states are too close to rank with confidence.", "The gap depends on the order: in r²SCAN+U+rVV10 and on the same k-points, another state, with opposed spins and no net moment, has a gap that is 0.08 eV wider."]}, "run_times": {"this_property": ["r²SCAN single point with force-theorem magnetic anisotropy, 2 runs (22 atoms, 36 k-points, spin-polarised): 2.0 min and 8.7 min (288-point k-mesh for the non-self-consistent bands) on 16 vCPUs (Intel Xeon).", "pymatgen, Ewald sums of magnetic dipoles: 2 s on 4 vCPUs (AMD EPYC).", "Together these used 2.9 vCPU-hours."]}}